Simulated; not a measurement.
{"formula": "AlTaO4", "space_group": "I4_1md", "property": "point defect", "of": {"defect": "Eu on Ta's site"}, "method": {"name": "r²SCAN supercell at one k-point, searched from several starting structures in PBEsol, corrected for its size, and set against HSE06's band edges", "program": "VASP 6.6.1, with our DFT code for the band edges and the permittivity, and pydefect 0.10.1 for the correction", "known_error": "Levels of a 4f shell weren't checked against measurement, but in r²SCAN Eu's lay 1.1 and 2.9 eV nearer the valence band, in two crystals, than an empirical model of spectra puts them; formation energies were 0.5 eV off for Schottky and Frenkel pairs, nearly all in halides, and a like calculation of neutral oxygen vacancies was 0.8 eV off."}, "notes": ["Charges from +2 to −4 were calculated, in a supercell of 96 atoms whose images lie 10.9 Å apart. There, at one mean-value k-point, away from Γ, VASP relaxed 26 defect structures with PBEsol, and then, with r²SCAN, the best at each charge that the defect held. A relaxation stops, often at its first step in the second functional, once it is predicted to gain under 4 meV more in the first or 8 meV in the second, and that gain is counted. One that runs out of steps may have up to 50 meV left. The size correction (after Kumagai and Oba) uses a static permittivity of 18 to 35 by axis.", "The band edges are HSE06's, by our DFT code, 4.3 eV apart. Aligned by the mean electrostatic potential, HSE06's valence-band top lies 0.77 eV below r²SCAN's, and its conduction-band bottom 0.31 eV above r²SCAN's, whose gap is 3.19 eV with the supercell's settings. These values leave out spin–orbit coupling, which narrows the ground state's gap by 0.03 eV. Unless it is said below, a deep level stays put while those edges move, so its depth changes by that edge's shift.", "Where Eu has a partly filled d or f shell, its levels are less sure, since r²SCAN misplaces such a shell. Spin–orbit coupling is left out, though it is strong in the f shell of Eu.", "Each charge's spin was set by Hund's rule. Only the nearest neighbours are listed, so longer bonds may be left out.", "The remaining notes are on the crystal's structure and ground state.", "In a wide-gap oxide of Ti, V, Nb, Ta, Mo or W, the gap in r²SCAN is typically 0 to 15% below the measured edge of absorption, by our tests."], "caution": "Some of these results are doubtful; see the notes after them.", "structure": {"cell": {"a": 6.468, "c": 5.914}, "sites": [["Al", "4a", 0, 0, 0], ["Ta", "4a", 0, 0, 0.4895], ["O", "8b", 0, 0.1941, 0.7623], ["O", "8b", 0, 0.1997, 0.2486]], "relaxed_in": "r²SCAN", "starting_structure": "a calculated one from the Alexandria database"}, "values": {"stable_charges": null, "transition_levels": null}, "ground_state": {"method": "r²SCAN", "program": "our DFT code", "energy_above_hull_meV_per_atom": 42, "magnetic_order": "none"}, "notes_on_the_results": {"notes": ["The defect's levels aren't settled, since at a charge of −3 a run didn't finish or didn't settle.", "The study goes on without counting those runs of the defect, so none of the numbers below is settled. That leaves no calculated state at a charge of −3, though one there may be stable. It may lie far lower, so any formation energy below may be far too high, and any charge beyond those that were calculated is a guess. As the Fermi level rises through the gap, the defect's charge goes from 0 to −1, then −2. (0/−1) lies 0.07 eV above the valence-band top and 4.20 eV below the conduction-band bottom. (−1/−2) lies 1.58 eV above the valence-band top and 2.69 eV below the conduction-band bottom. At a charge of 0 the hole has a wide orbital made of the band's own states, so that hole's energy is counted from the valence-band top, and moves with it from r²SCAN to HSE06.", "At a charge of −2, with six unpaired electrons and 98% of the atoms' spin on one Eu, it has 6 O at 2.18 to 2.26 Å, where Ta had 6 O at 1.92 to 2.04 Å. At a charge of −1, with five unpaired electrons and 88% of the atoms' spin on one Eu, it has 6 O at 2.12 to 2.20 Å, where Ta had 6 O at 1.92 to 2.04 Å. At a charge of 0, with four unpaired electrons and 75% of the atoms' spin on one Eu, it has 6 O at 2.13 to 2.20 Å, where Ta had 6 O at 1.92 to 2.04 Å.", "Formation energy, not settled: 3.51 eV with the Fermi level in mid-gap (6.13 eV at the valence-band top and −0.76 eV at the conduction-band bottom), under the conditions of growth that favour the defect most, with chemical potentials, counted from the elements at 0 K, of −7.56 eV for Eu and −8.07 eV for Ta, in equilibrium with O₂ gas at 1000 K and 1 bar, solid Ta₂O₅ (structure by analogy) and solid EuTa₇O₁₉ (structure by analogy). Where the energy is below zero, the defect would form until it had moved the Fermi level. These energies put the crystal 14 meV per atom above its competing phases of other formulas, which is within the functional's error, so it is taken as level with them, which narrows the chemical potentials' range or fixes them.", "At a charge of −1 the defect can capture an electron from the conduction-band bottom, which frees 2.69 eV. Its luminescence isn't settled, since its levels aren't, so these numbers are only for information. The atoms then move, by 1.2 amu^½ Å in mass-weighted distance, and give 0.75 eV to phonons, so the emission peaks at 1.94 eV. Of that relaxation, 0.39 eV is the correction for the cell's size, mostly for the ions' polarisation beyond it. The motion and its forces are only those within the cell. By the forces that set off that motion, the phonons' mean energy is 87 meV, and so the Huang–Rhys factor is 8.6. That makes the band 0.60 eV wide at half its height in the cold, and 0.62 eV at 300 K. The two states' parabolas cross 1.3 eV up, which is the classical barrier to capture without light. Any error in HSE06's gap passes into these energies.", "The remaining notes are on the crystal's structure and ground state.", "The crystal lies 42 meV per atom above another structure of this formula, a measured one (COD 9004254) in space group Pbcn."]}, "run_times": {"this_property": ["Our DFT code, r²SCAN single point (12 atoms, 72 k-points): 15 s on 4 vCPUs (Intel Xeon).", "Our DFT code, HSE06 single point (12 atoms, 45 k-points): 11 s on 16 vCPUs (AMD EPYC).", "Our DFT code, r²SCAN single point with band energies (12 atoms, 192 k-points, bands at 4 k-points): 7 s on 4 vCPUs (Intel Xeon).", "Our DFT code, r²SCAN DFPT Γ-point phonons, permittivity and Born charges with their ground state (12 atoms, 72 k-points, further k-points of its own for the field's response): 22 s on 16 vCPUs (AMD EPYC).", "pydefect, finite-size charge corrections, 29 runs: 2 to 3 s each on 4 vCPUs, summing to 79 s.", "Its runs, timed or not, include those on the perfect crystal, and any on an element, but not those behind its hull of competing phases."]}}